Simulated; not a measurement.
{"step": "Ge–H + H on an anion → bare Ge + H₂, in a cell of charge +1", "site": "a dangling bond on Ge, backed by two Si and one Ge", "place": "1.4 Å into the Si₀.₇₅Ge₀.₂₅ from interface 1, relaxed Si₀.₇₅Ge₀.₂₅(001) under SiO₂", "stack": "SiO₂ on relaxed Si₀.₇₅Ge₀.₂₅(001)", "series": ["H that takes the H off one passivated site (at H107, a dangling bond on Ge, backed by two Si and one Ge) in a stack of SiO₂ on relaxed Si₀.₇₅Ge₀.₂₅(001), by that H", "the step X–H + H on an anion → bare X + H₂, in a cell of charge +1 (X is the site's own atom), at the dangling bonds in a stack of SiO₂ on relaxed Si₀.₇₅Ge₀.₂₅(001)", "X–H + H on an anion → bare X + H₂, in a cell of charge +1 (X is the site's own atom), at the dangling bond that H107 leaves in a stack of SiO₂ on relaxed Si₀.₇₅Ge₀.₂₅(001), and in stacks of the same bonding, by the channel's share of Ge"], "model": "The clean cell has 212 atoms and is 11.0 × 11.0 Å in the plane. It repeats 18 Å of Si₀.₇₅Ge₀.₂₅ and 12 Å of amorphous SiO₂, with no vacuum. In the plane the Si₀.₇₅Ge₀.₂₅ has r²SCAN's lattice constant (a = 5.495 Å). The alloy is ordered, but its atoms that bond to the film's anions are all Si, and those that bear H are Ge. Its band edges are those of a 16-atom cell of another order, which in r²SCAN lay within 0.06 eV (about 10% of the gap) of the mean of six random 64-atom ones. The film is one small, fully bonded network of about 2.3 g/cm³, which stands in for the glass. The channel's atoms with one, two and three bonds to O number 5, 2 and 1 at interface 1, and 4, 3 and 2 at interface 2. The cell has the bonds of a model of SiO₂ on relaxed Si₀.₅Ge₀.₅(001). That is one of 48 networks that were annealed by switching bonds under a model of springs, with four H atoms on chosen sorts of site. The learned potential PET-MAD relaxed the lowest, and r²SCAN chose among eight for a low energy, a clean gap, a small field in the channel and a usual density. The cell was aged until 47 anneals and pushes with PET-MAD proposed nothing that r²SCAN put 0.01 eV lower. r²SCAN then relaxed its atoms and its period. A real interface has many local structures, and this is only one. The alloy's order has two planes of pure Si and two of half Ge in turn, which a trend with depth will follow.", "method": "Plane-wave PAW DFT in our DFT code, with waves that fade out about a cutoff of 510 eV and end at 561, the one k-point (¼, ¼, ¼) and 0.01 eV of Gaussian smearing. A model of springs sketched routes for this step, with its possible partners and the sides from which they meet. A learned potential followed those, and proposed 4 routes. The meta-GGA r²SCAN took a single point at each one's top, and relaxed the ends of each, with all atoms free in a fixed lattice. It ran a climbing-image nudged elastic band of five inner images on 1 of them. The screened hybrid HSE06 then relaxed that route's ends and band again. The values in the double range-separated hybrid HISS are single points on HSE06's structures. A charge's periodic images are removed by this study's own solution of Komsa and Pasquarello's model for layered dielectrics. A band edge is the bulk's in the same functional, lined up by the potential in its layer. Every functional's start, top and end were solved with a search for lower electronic states. This is one step at one site of one model, and another mechanism can be lower. The energies have no vibrations, tunnelling or temperature.", "known_errors": "Against 10 measured activation energies of H₂'s reaction with dangling bonds and of the H's loss, with zero-point terms, HSE06 was 0.35 eV off on average (16% of their size). That missed our marks, but beat predicting no change between like cases. The others' mean misses were: HISS 0.36 eV (17%), r²SCAN 0.39 eV (18%). At the Si and Ge of a channel, its barriers counted from H₂ in the gas were on average 0.33 eV too low (21%), and its energies to free an H atom 0.48 eV too high (18%). Some of the measured barriers count from H₂ dissolved in the oxide, which could move that first error by 0.1 eV (6%) either way. Those are all in Si, SiGe, SiC or SiO₂, and no other material's, passivant's or step's energy was checked. In 162 cases drawn at random, a wider search from another seed found a top over 0.1 eV lower in r²SCAN for 11, by up to 1.05 eV (65% of its barrier). In 124 cases, VASP's r²SCAN barrier on the same structures differed by 0.01 eV on average (0.9%). A site alone was relaxed once from the clean stack's structure, with no search for lower forms. ", "notes": ["In r²SCAN another route's start, with the reactants placed otherwise, lies 0.13 eV under this one's, so the barrier from there is that much higher."], "conventions": "The reaction energy is the end's less the start's. Each is this route's own local minimum, with the reactants or the products side by side, and their lowest form can lie well under it. Atoms keep their numbers in the clean stack, but for added ones and the site's own H, which follow those, and z runs across the layers. Each near atom is given in one periodic image, so a bond may cross the cell's edge. An IAO charge is an atom's charge in our DFT code's intrinsic atomic orbitals. This thin cell's gap is wider than the bulk's, so it can hold a carrier on atoms that it would leave in a thick layer.", "bonds_in_HSE06": {"broken": ["Ge100–H213", "O156–H214"], "formed": ["H213–H214"]}, "barrier_eV": {"HSE06": 0.13, "HISS": 0.22, "r²SCAN": 0.05}, "reverse_barrier_eV": {"HSE06": 0.34, "HISS": 0.37, "r²SCAN": 0.33}, "reaction_energy_eV": {"HSE06": -0.21, "HISS": -0.15, "r²SCAN": -0.28}, "eV over the neutral dangling bond alone, H₂ in the gas and a hole at the valence edge of Si₀.₇₅Ge₀.₂₅": {"start": {"HSE06": 0.26, "HISS": 0.03, "r²SCAN": 0.56}, "top": {"HSE06": 0.39, "HISS": 0.25, "r²SCAN": 0.62}, "end": {"HSE06": 0.05, "HISS": -0.12, "r²SCAN": 0.29}}, "agreement_of_the_functionals": {"spread_of_the_barrier": "0.17 eV, or 131% of HSE06's barrier", "all_give_the_reaction_energy_one_sign": true}, "paths": {"HSE06": {"distance_along_it_angstrom": [0.0, 0.33, 0.63, 0.95, 1.24, 1.56, 1.84], "uncorrected_energy_eV": [0.0, 0.02, 0.15, 0.02, -0.09, -0.13, -0.14], "lengths_angstrom": {"Ge100–H213": [1.57, 1.58, 1.7, 1.84, 1.95, 2.06, 2.13], "O156–H214": [1.02, 1.04, 1.29, 1.62, 1.84, 2.02, 2.04], "H213–H214": [1.29, 1.23, 0.93, 0.79, 0.77, 0.77, 0.76]}}, "r²SCAN": {"distance_along_it_angstrom": [0.0, 0.39, 0.77, 1.1, 1.47, 2.05, 2.29], "uncorrected_energy_eV": [0.0, 0.07, -0.05, -0.15, -0.18, -0.19, -0.19], "lengths_angstrom": {"Ge100–H213": [1.58, 1.68, 1.84, 1.98, 2.14, 2.55, 2.67], "O156–H214": [1.04, 1.28, 1.64, 1.88, 2.02, 2.12, 2.15], "H213–H214": [1.23, 0.94, 0.79, 0.77, 0.76, 0.75, 0.75]}}}, "hydrogen's_vibrations_in_r²SCAN": {"moving_atoms_with_all_others_held": ["H213", "H214"], "harmonic_modes_per_cm": {"start": [557, 680, 815, 1253, 1785, 2380], "top": ["167i", 491, 940, 1054, 1316, 2041], "end": [157, 220, 302, 503, 567, 4328]}, "zero_point_energy_to_add_eV": {"barrier": {"H": -0.101, "D": -0.071}, "reverse_barrier": {"H": -0.015, "D": -0.01}, "reaction_energy": {"H": -0.086, "D": -0.061}}}, "rates": {"about": "Estimates as (kT/h) exp(−barrier/kT), with any zero-point term above, and with no entropy or tunnelling. They are for atoms that already lie as at that end, so the supply of a reactant isn't in them. A barrier under 0.15 eV has none, nor has a path with no top between its ends, or an end that is held or that lies over a dip. The isotope ratio is from the harmonic partition functions of the modes above. An error of 0.1 eV is a factor of 18 at 125 °C, and of 6 at 400 °C.", "reverse at 125 °C": {"log10_per_second": {"HSE06": 8.8, "HISS": 8.4, "r²SCAN": 8.9}, "spread_in_decades": 0.5, "rate_over_that_with_D_for_every_moving_H": 2.3}, "reverse at 400 °C": {"log10_per_second": {"HSE06": 10.7, "HISS": 10.5, "r²SCAN": 10.8}, "spread_in_decades": 0.3, "rate_over_that_with_D_for_every_moving_H": 2.1}}, "electrons_in_HSE06": {"gap of Si₀.₇₅Ge₀.₂₅, eV": 1.01, "start": {"iao_charges": {"H213": -0.15, "H214": 0.39, "Ge100": 0.07, "O156": -0.75}}, "top": {"iao_charges": {"H213": -0.12, "H214": 0.28, "Ge100": 0.14, "O156": -0.82}}, "end": {"iao_charges": {"H213": 0.04, "H214": 0.07, "Ge100": 0.19, "O156": -0.92}, "localised orbitals over the valence edge of Si₀.₇₅Ge₀.₂₅": [{"eV": 0.86, "spin": "both", "filling": 0.0, "largest_shares": {"Ge100": 0.27, "H213": 0.05, "H214": 0.04, "Si82": 0.04}}]}}, "ends_in_HSE06": {"start": [{"atom": "H213", "bonds_angstrom": {"Ge100": 1.571}}, {"atom": "H214", "bonds_angstrom": {"O156": 1.019}}, {"atom": "Ge100", "bonds_angstrom": {"H213": 1.571, "Si92": 2.35, "Si97": 2.411, "Ge93": 2.43}, "bond_angles_degrees": [97.8, 103.3, 104.1, 109.7, 117.7, 121.0]}, {"atom": "O156", "bonds_angstrom": {"H214": 1.019, "Si124": 1.744, "Si123": 1.746}, "bond_angles_degrees": [110.1, 117.0, 121.3]}], "end": [{"atom": "H213", "bonds_angstrom": {"H214": 0.763}}, {"atom": "H214", "bonds_angstrom": {"H213": 0.763}}, {"atom": "Ge100", "bonds_angstrom": {"Si92": 2.349, "Ge93": 2.422, "Si97": 2.424}, "bond_angles_degrees": [107.3, 114.5, 128.5]}, {"atom": "O156", "bonds_angstrom": {"Si123": 1.632, "Si124": 1.637}, "bond_angles_degrees": [122.0]}]}, "near_atoms_in_HSE06_angstrom": {"start": {"H214": [0.18, 0.05, 0.32], "H213": [-0.47, 0.07, -0.79], "O156": [0.74, -0.15, 1.15], "Si123": [2.33, -0.71, 0.67], "Ge100": [-0.53, 0.5, -2.3], "Si124": [-0.09, -0.85, 2.52], "O201": [2.08, -1.31, -0.78], "O183": [0.1, 2.77, -0.28], "O185": [-0.41, -2.31, 1.99], "O195": [-2.4, 2.0, -0.43], "O203": [-1.38, 0.0, 2.88], "Si117": [-1.34, 2.83, 0.47], "O165": [-1.05, 2.35, 1.97], "O151": [3.26, 0.58, 0.78], "O186": [2.69, -1.75, 1.83], "Si97": [-2.26, 2.16, -2.1], "O182": [-3.16, -2.09, -0.3], "O162": [1.07, -0.86, 3.63], "Ge93": [1.46, 1.5, -3.27], "Si92": [-1.61, -1.29, -3.36], "Si99": [-3.38, -1.99, -1.95], "Si139": [2.51, -1.63, 3.45], "Si82": [0.01, 2.9, -4.62], "Si83": [-2.86, 0.09, -4.78]}, "top, those over 0.1 Å from the start": {"H214": [0.0, 0.0, 0.0], "H213": [-0.55, 0.04, -0.75]}, "end, those over 0.1 Å from the start": {"H214": [-0.4, -0.05, -0.44], "H213": [-1.05, -0.31, -0.72], "O156": [0.77, -0.11, 1.24], "Si123": [2.23, -0.64, 0.74], "Ge100": [-0.59, 0.6, -2.58], "O162": [1.04, -0.98, 3.69]}}, "run_times": ["r²SCAN relaxation in our DFT code (212 atoms): 55 s on 16 vCPUs (AMD EPYC).", "r²SCAN single point with a search for lower states in our DFT code, 5 runs (211 to 213 atoms): 92 to 254 s each on 16 vCPUs (AMD EPYC, Intel Xeon).", "sketches of the reaction's routes from a model of springs: 3 s on 2 vCPUs (Intel Xeon).", "searches for saddles and their ends with a learned potential, and not DFT (213 atoms): 30 s on one shared H100.", "r²SCAN single point in our DFT code, 4 runs (213 atoms): 40 to 90 s each on 16 vCPUs (AMD EPYC, Intel Xeon).", "r²SCAN relaxation of a reaction's end in our DFT code, 9 runs (211 to 213 atoms): 58 to 210 s each on 16 vCPUs (AMD EPYC, Intel Xeon, Intel Xeon 6975P-C).", "r²SCAN elastic band in our DFT code (213 atoms): 3,288 s on 16 vCPUs (Intel Xeon).", "HSE06 relaxation in our DFT code (212 atoms): 258 s on 16 vCPUs (AMD EPYC).", "HSE06 single point with a search for lower states in our DFT code (212 atoms): 30 s on one H200.", "HSE06 relaxation of a reaction's end in our DFT code, 3 runs (211 to 213 atoms): 251 to 1,102 s each on 16 vCPUs (Intel Xeon, Intel Xeon 6975P-C).", "HSE06 elastic band in our DFT code (213 atoms): 1,255 s on 32 vCPUs (AMD EPYC).", "HSE06 single point with a search for lower states in our DFT code, 3 runs (213 atoms): 439 to 1,304 s each on 32 vCPUs (AMD EPYC, Intel Xeon).", "HSE06 single point with a search for lower states in our DFT code (211 atoms): 30 s on one H100.", "HISS single point with a search for lower states in our DFT code, 4 runs (211 to 213 atoms): 441 to 1,495 s each on 32 vCPUs (AMD EPYC, AMD EPYC 9755, Intel Xeon).", "HISS single point with a search for lower states in our DFT code (212 atoms): 56 s on one H200.", "r²SCAN displacements of hydrogen in our DFT code, 3 runs (213 atoms): 393 to 837 s each on 16 vCPUs (AMD EPYC 9755, Intel Xeon)."]}